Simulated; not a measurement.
{"formula": "Ba2MnScO6", "space_group": "Fm-3m", "property": "magnetic ordering temperature, exchange couplings and magnons", "method": {"name": "r²SCAN linear response, with a classical Monte Carlo", "program": "The DFT code and UppASD 6.0.2"}, "notes": ["The spins are turned slightly, with all the electrons free to relax, and the energy is mapped on E = −Σ J e·e over pairs of unit vectors, so a positive J favours parallel spins.", "The response leaves out the U with which the crystal was relaxed.", "The Curie–Weiss temperature is much rougher than an ordering temperature, and can have the wrong sign where couplings compete.", "A coupling's neighbours are the number of such pairs that an atom of its first site has, on average.", "The remaining notes are on the crystal's structure and ground state.", "r²SCAN+U can choose the wrong magnetic order, or give one to a crystal that really has none."], "caution": "Some of these results are doubtful; see the notes after them.", "values": {"curie_temperature_K": 65, "mean_field_temperature_K": 69, "curie_weiss_temperature_K": 69, "model_keeps_the_order": true, "magnon_bandwidth_meV": 10, "mean_spins_with_what_they_induce_μB": {"Mn": 3.98}, "chief_couplings": [{"pair": "Mn–Mn", "distance_Å": 5.7, "neighbours": 12, "J_meV": 0.55}, {"pair": "Mn–Mn", "distance_Å": 8.06, "neighbours": 6, "J_meV": 0.85}, {"pair": "Mn–Mn", "distance_Å": 9.87, "neighbours": 24, "J_meV": 0.03}, {"pair": "Mn–Mn", "distance_Å": 11.4, "neighbours": 12, "J_meV": 0.24}, {"pair": "Mn–Mn", "distance_Å": 12.75, "neighbours": 24, "J_meV": 0.07}, {"pair": "Mn–Mn", "distance_Å": 13.96, "neighbours": 8, "J_meV": 0.06}]}, "structure": {"cell": {"a": 8.063}, "sites": [["Ba", "8c", 0.25, 0.25, 0.25], ["Mn", "4a", 0, 0, 0], ["Sc", "4b", 0.5, 0.5, 0.5], ["O", "24e", 0.2381, 0, 0]], "relaxed_in": "r²SCAN+U (U = 1.7 eV on Mn)", "starting_structure": "a calculated one from the Alexandria database"}, "ground_state": {"method": "r²SCAN+U", "program": "dft", "energy_above_hull_meV_per_atom": 37, "magnetic_order": "ferromagnetic"}, "notes_on_the_results": {"notes": ["An oxide or a halide without a gap is often a false metal, whose couplings can be far from the real crystal's.", "In this calculation it is a metal. The moment on O (0.22 μB) counts as induced, and not as a spin. Induced moments are by Hirshfeld's partitioning.", "All of one atom's couplings add up to: Mn +17.9 meV. The model fades them out between 12 and 24 Å, and each sum is of the faded ones, though the chief couplings are given whole.", "In the model this order is stable against every small turn, so no spiral, canting or other order lies lower.", "The magnons are from linear spin-wave theory without anisotropy, and the stiffness D of ħω = Dq² is 127 meV Å². That is an exchange stiffness A of 1.5 pJ/m. But the long waves depend too much on distant couplings for that to be given as a value. The higher magnons would be broadened by the electrons' spin flips.", "The response is on a k-mesh of 729 points, with a smearing of 0.1 eV.", "A metal's distant couplings converge slowly. In our test on 142 metals of up to 16 atoms, by the force theorem, a k-mesh 1.5 times as fine, with the couplings faded out by 36 Å, changed the mean-field temperature by a median 1%. It changed those stiffnesses and magnon speeds that we would give as values by a median 3%, and one in ten by over 14%, and it reversed the order's stability against small turns in 9 of the metals.", "The remaining notes are on the crystal's structure and ground state.", "The Mn ions lie on a symmetry axis and, by a rough count from the net moment, may have their d level partly filled. Uniform strains that split it led to no clearly lower state, but no run started from a Jahn–Teller distortion that alternates from ion to ion. So r²SCAN+U could have missed a gap that needs such a distortion, or an order of the orbitals or charges.", "The crystal comes out as a metal with its U, which suits insulators: a U favours moments, and an order of charges or orbitals that would open a gap can be missed."]}, "run_times": {"this_property": ["r²SCAN single point (10 atoms, 5×5×5 k-mesh, spin-polarised, light settings): 12 s on 4 vCPUs (Intel Xeon).", "r²SCAN single point with exchange couplings (10 atoms, 9×9×9 k-mesh, spin-polarised): 8.4 min on 4 vCPUs (Intel Xeon).", "UppASD, classical Heisenberg Monte Carlo temperature scan with the model's ground state and spin waves (1 spin and 214 couplings per cell, supercells of some thousands of spins): 3.8 min on 2 vCPUs (Intel Xeon).", "Together these used 42 vCPU-minutes."]}}